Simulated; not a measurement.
{"material": "amorphous SiO₂/largely crystalline HfO₂ with an oxide layer of 75% Sc and 25% Ba", "family": "dipole layers between amorphous silica and largely crystalline hafnia", "design": {"dopant": "Ba", "codopant": "Sc", "share": 75}, "added_cations_1e14_per_cm2": {"Ba": 1.81, "Sc": 5.44}, "method": "Learned potentials made this structure. NEP89 quenched the two films, and PET-MAD relaxed them, and then, with every mass set to 25 u, melted the middle of the stack at 5000 K, held it at 3200 K for 4.5 ps, cooled it to 1400 K in 9 ps and then to 100 K, and relaxed it. r²SCAN at 500 eV (PAW, Γ point, dipole correction) then relaxed it for up to 12 steps, towards 0.12 eV/Å. Atoms tagged 0 stayed where the potentials put them, and those tagged 2 moved as one body. The undoped stacks' and crystalline oxides' values were calculated beforehand in the DFT code, with the same PAW files. A threshold shift is the vacuum step of a blank, which is the same stack with a layer of HfO₂, less this stack's.", "check_against_measurements": "This method missed its check: for six elements, differences between mean shifts were 0.32 V off, where 0.25 was allowed and predicting no change gives 0.44. That supports a large change's direction, and not its size. The other quantities are unchecked. No measured shift was compared for Ba. Measured with Sc alone, in other stacks: −0.05 V for a whole film of its oxide, with fixed charge taken out (Adachi et al., ECS Transactions 11(4), 157, 2007).", "limits": "There is no silicon channel, gate metal or fixed charge, and the layer was put at the interface by hand. The potentials have no explicit long-range electrostatics. PET-MAD's energies favour large dipoles more than r²SCAN's do, so it probably exaggerates differences between layers. The slab's free faces can set its gap. The melt's height is fixed by an assumed volume for each oxide, which the added thickness mostly repeats.", "note": "This is one small glass. Its step scatters from glass to glass by 0.6 to 1.2 V, depending on the layer, so only the mean of many is a prediction. A state's shares are as the DFT code divides it among the atoms, and another division would give other shares.", "zero_of_the_shifts": "The blank only adds HfO₂ to HfO₂, which should shift nothing, yet its vacuum step lies 0.26 ± 0.05 V from that of the stack with no layer, for an unknown cause. So the zero of these shifts is unsure by about that much, and those from the blank were mostly more negative than the measured ones.", "threshold_shift_of_all_cells_V": {"mean": -0.555, "standard_error": 0.081, "cells": 128, "mean_from_the_stack_with_no_layer": -0.291}, "r2SCAN": {"vacuum_step_hafnia_less_silica_eV": -0.989, "slab_gap_eV": 4.241, "highest_filled_state_shares": {"O": 0.96, "Si": 0.0, "Hf": 0.04, "Sc": 0.0, "Ba": 0.0}, "lowest_empty_state_shares": {"O": 0.37, "Si": 0.0, "Hf": 0.3, "Sc": 0.33, "Ba": 0.0}, "threshold_shift_V": -0.596, "largest_force_left_eV_per_angstrom": 0.098, "dopants": {"Ba": {"effective_coordination_number": 6.63, "oxygen_bond_angstrom": 2.756, "share_of_its_oxygens_on_Si": 0.5, "share_of_its_oxygens_on_Hf": 0.43}, "Sc": {"effective_coordination_number": 4.93, "oxygen_bond_angstrom": 2.073, "share_of_its_oxygens_on_Si": 0.29, "share_of_its_oxygens_on_Hf": 0.75}}, "Si_O_Si_bridges": 43, "oxygens_on_one_Si": 10, "O_O_bonds": 0}, "structure_from_the_learned_potentials": {"cell_angstrom": [10.5, 10.5, 29.0], "elements": "O O Si O O O O Si O O O Si O O O Si O Si Si O O O O O O O Si O Si Si O O O Si O O Si O Si O Si O O O O Si O O Si O Si O O O O Si O O Si O O Si Si O O Si Si O Si Si O O O Hf O Hf O Hf Hf Hf Hf Hf O O O O O Hf O O O O O O O Hf O Hf O Hf O Hf O O Hf O Hf O Hf O O O Hf O O O O Hf O O O O O Hf O Hf Hf O O O Hf O Hf O O O O Hf O Hf O O O O O O O O O O Sc O O Sc Ba Sc O Ba O Sc O Sc Sc", "tags": "0111011001111001111101001101100101010000011001100000110001111011000011011112221212222212111212112221222111221211112221221212112112111111222221211111111111111111111", "positions_angstrom": [[8.967, 6.445, 8.303], [7.767, 9.024, 12.809], [10.344, 3.991, 14.763], [5.012, 6.632, 9.974], [9.405, 0.626, 8.189], [8.262, 6.372, 12.594], [9.36, 5.083, 10.54], [9.169, 3.607, 6.434], [5.308, 5.463, 5.475], [9.278, 2.366, 10.645], [9.311, 5.959, 18.446], [7.46, 7.635, 12.011], [3.441, 7.926, 11.712], [7.286, 8.563, 8.066], [1.901, 3.538, 7.716], [0.404, 2.094, 10.789], [8.975, 10.214, 10.863], [1.988, 4.303, 9.106], [9.872, 10.298, 9.503], [2.86, 9.593, 9.886], [4.008, 9.13, 7.555], [3.561, 4.722, 9.29], [6.119, 5.39, 7.908], [0.86, 5.498, 8.976], [5.025, 10.152, 11.336], [7.925, 1.179, 12.67], [3.455, 10.267, 8.551], [7.686, 3.791, 12.078], [3.48, 9.513, 11.382], [6.698, 5.622, 6.356], [3.082, 10.198, 5.393], [0.65, 0.673, 9.997], [2.336, 0.606, 7.727], [8.783, 10.281, 12.461], [7.866, 4.524, 6.009], [9.936, 10.148, 13.543], [9.377, 0.523, 6.562], [7.292, 7.122, 6.0], [1.704, 3.716, 6.113], [3.676, 7.601, 5.26], [1.979, 0.696, 6.132], [2.706, 10.264, 12.563], [5.892, 7.467, 12.264], [3.804, 6.419, 7.44], [4.608, 0.813, 9.074], [4.309, 5.676, 14.082], [6.578, 1.829, 10.566], [8.884, 2.026, 6.109], [8.414, 7.812, 8.977], [9.402, 3.874, 8.019], [4.685, 5.792, 8.631], [0.396, 0.261, 5.984], [1.368, 3.49, 14.714], [3.579, 6.981, 14.683], [2.661, 4.949, 5.55], [9.754, 5.168, 8.924], [0.123, 4.007, 5.751], [9.912, 4.592, 13.293], [7.861, 2.301, 11.456], [4.19, 5.55, 12.446], [7.778, 7.67, 10.436], [7.172, 8.71, 6.432], [8.854, 4.945, 12.101], [0.79, 1.976, 12.32], [8.358, 9.813, 6.063], [4.127, 9.036, 5.939], [3.829, 6.07, 5.857], [2.122, 2.226, 5.556], [4.608, 6.828, 11.536], [5.078, 1.172, 10.611], [5.762, 9.239, 5.766], [9.792, 8.734, 9.042], [1.67, 6.086, 18.484], [8.093, 2.102, 16.524], [0.434, 8.84, 20.091], [3.839, 9.353, 22.206], [0.338, 5.471, 23.685], [2.086, 1.516, 23.309], [5.784, 4.27, 16.062], [7.335, 4.109, 22.216], [3.462, 5.024, 18.462], [2.088, 6.768, 23.314], [9.077, 5.519, 21.734], [7.339, 7.916, 23.74], [9.075, 0.268, 21.722], [0.337, 7.914, 23.736], [4.59, 5.872, 17.098], [0.337, 4.105, 22.211], [7.114, 8.912, 19.972], [3.375, 1.191, 18.837], [5.771, 0.478, 18.195], [5.59, 8.238, 21.925], [6.707, 3.121, 17.741], [2.086, 5.518, 21.73], [1.939, 3.442, 17.927], [0.259, 4.614, 18.066], [7.335, 2.664, 23.738], [7.337, 9.354, 22.206], [9.084, 2.992, 21.922], [7.73, 4.655, 18.68], [9.086, 8.238, 21.922], [0.336, 9.354, 22.207], [7.332, 0.222, 23.68], [2.055, 9.019, 18.085], [8.834, 6.854, 16.582], [7.197, 8.071, 16.286], [9.083, 1.518, 23.308], [5.585, 2.992, 21.924], [0.046, 9.968, 18.359], [5.588, 5.52, 21.732], [7.709, 0.188, 16.087], [6.58, 2.628, 15.263], [2.027, 2.349, 19.781], [5.411, 8.346, 18.106], [3.838, 0.219, 23.679], [2.089, 2.989, 21.919], [0.337, 2.662, 23.731], [7.271, 9.517, 18.006], [5.584, 0.269, 21.72], [3.838, 7.913, 23.736], [7.454, 3.303, 20.146], [2.087, 8.239, 21.922], [6.434, 5.934, 19.233], [5.589, 6.768, 23.318], [7.509, 5.24, 16.65], [3.992, 9.877, 18.061], [5.585, 1.514, 23.309], [8.622, 0.576, 18.564], [4.342, 3.354, 17.322], [0.329, 0.221, 23.678], [5.574, 7.493, 19.943], [4.108, 2.037, 11.56], [2.097, 7.779, 19.696], [9.278, 3.171, 18.053], [4.234, 9.38, 16.117], [0.388, 3.72, 20.056], [7.334, 5.472, 23.696], [9.086, 6.769, 23.318], [3.834, 2.661, 23.738], [3.837, 4.105, 22.212], [2.084, 0.266, 21.726], [3.788, 3.631, 19.983], [3.837, 5.471, 23.688], [3.778, 6.498, 19.798], [9.956, 7.756, 15.272], [9.146, 8.608, 17.748], [10.284, 5.078, 16.062], [3.253, 1.395, 14.775], [0.256, 10.439, 16.442], [1.377, 3.267, 10.193], [2.829, 2.911, 15.867], [9.368, 2.781, 15.218], [3.812, 9.006, 20.054], [9.162, 2.052, 19.894], [5.637, 0.424, 14.263], [2.621, 1.788, 12.9], [0.505, 1.13, 19.46], [1.94, 8.963, 14.735], [5.825, 5.881, 14.696], [5.184, 7.504, 16.088], [4.01, 4.21, 14.769], [9.317, 9.619, 15.377], [5.238, 2.284, 18.914]]}, "structure_after_r2SCAN": {"cell_angstrom": [10.5, 10.5, 29.0], "elements": "O O Si O O O O Si O O O Si O O O Si O Si Si O O O O O O O Si O Si Si O O O Si O O Si O Si O Si O O O O Si O O Si O Si O O O O Si O O Si O O Si Si O O Si Si O Si Si O O O Hf O Hf O Hf Hf Hf Hf Hf O O O O O Hf O O O O O O O Hf O Hf O Hf O Hf O O Hf O Hf O Hf O O O Hf O O O O Hf O O O O O Hf O Hf Hf O O O Hf O Hf O O O O Hf O Hf O O O O O O O O O O Sc O O Sc Ba Sc O Ba O Sc O Sc Sc", "tags": "0111011001111001111101001101100101010000011001100000110001111011000011011112221212222212111212112221222111221211112221221212112112111111222221211111111111111111111", "positions_angstrom": [[8.967, 6.445, 8.303], [7.868, 8.923, 12.801], [10.587, 3.682, 14.526], [5.059, 6.67, 9.927], [9.405, 0.626, 8.189], [8.337, 6.262, 12.591], [9.364, 5.029, 10.514], [9.169, 3.607, 6.434], [5.308, 5.463, 5.475], [9.31, 2.303, 10.591], [9.542, 5.611, 18.193], [7.532, 7.528, 12.014], [3.509, 7.844, 11.723], [7.286, 8.563, 8.066], [1.901, 3.538, 7.716], [0.434, 2.029, 10.733], [8.942, 10.149, 10.763], [1.986, 4.301, 9.108], [9.895, 10.256, 9.453], [2.876, 9.517, 9.852], [4.008, 9.13, 7.555], [3.557, 4.739, 9.296], [6.119, 5.39, 7.908], [0.86, 5.498, 8.976], [5.052, 10.058, 11.276], [8.058, 1.068, 12.636], [3.455, 10.267, 8.551], [7.737, 3.69, 12.072], [3.506, 9.428, 11.338], [6.698, 5.622, 6.356], [3.082, 10.198, 5.393], [0.682, 0.601, 9.954], [2.336, 0.606, 7.727], [8.885, 10.173, 12.366], [7.866, 4.524, 6.009], [10.118, 9.932, 13.322], [9.377, 0.523, 6.562], [7.292, 7.122, 6.0], [1.704, 3.716, 6.113], [3.676, 7.601, 5.26], [1.979, 0.696, 6.132], [2.716, 10.16, 12.502], [5.957, 7.382, 12.274], [3.804, 6.419, 7.44], [4.608, 0.813, 9.074], [4.489, 5.332, 13.875], [6.61, 1.736, 10.592], [8.884, 2.026, 6.109], [8.414, 7.812, 8.977], [9.402, 3.874, 8.019], [4.685, 5.792, 8.631], [0.396, 0.261, 5.984], [1.625, 3.199, 14.408], [3.753, 6.596, 14.537], [2.661, 4.949, 5.55], [9.754, 5.168, 8.924], [0.123, 4.007, 5.751], [10.049, 4.426, 13.16], [7.921, 2.202, 11.442], [4.324, 5.369, 12.243], [7.819, 7.614, 10.441], [7.172, 8.71, 6.432], [8.913, 4.833, 12.07], [0.798, 1.852, 12.255], [8.358, 9.813, 6.063], [4.127, 9.036, 5.939], [3.829, 6.07, 5.857], [2.122, 2.226, 5.556], [4.684, 6.758, 11.498], [5.1, 1.11, 10.613], [5.762, 9.239, 5.766], [9.816, 8.702, 8.982], [1.921, 5.745, 18.21], [8.345, 1.752, 16.251], [0.662, 8.465, 19.789], [4.071, 8.942, 21.902], [0.57, 5.061, 23.382], [2.318, 1.106, 23.006], [6.027, 3.916, 15.792], [7.566, 3.698, 21.912], [3.719, 4.691, 18.223], [2.319, 6.358, 23.01], [9.309, 5.108, 21.431], [7.571, 7.506, 23.437], [9.307, -0.142, 21.419], [0.569, 7.504, 23.433], [4.838, 5.518, 16.855], [0.569, 3.695, 21.908], [7.355, 8.538, 19.672], [3.609, 0.848, 18.531], [5.996, 0.128, 17.909], [5.822, 7.828, 21.622], [6.96, 2.764, 17.461], [2.318, 5.107, 21.427], [2.175, 3.113, 17.674], [0.492, 4.282, 17.839], [7.566, 2.253, 23.435], [7.568, 8.944, 21.903], [9.315, 2.582, 21.619], [7.965, 4.307, 18.396], [9.318, 7.828, 21.618], [0.568, 8.943, 21.904], [7.563, -0.189, 23.377], [2.28, 8.67, 17.776], [9.075, 6.493, 16.306], [7.445, 7.717, 15.993], [9.314, 1.108, 23.005], [5.817, 2.582, 21.621], [0.27, 9.606, 18.061], [5.82, 5.11, 21.429], [7.909, -0.156, 15.825], [6.836, 2.291, 15.004], [2.262, 1.975, 19.495], [5.642, 7.997, 17.806], [4.07, -0.192, 23.376], [2.32, 2.579, 21.616], [0.569, 2.251, 23.428], [7.5, 9.164, 17.706], [5.816, -0.141, 21.417], [4.069, 7.503, 23.433], [7.682, 2.941, 19.849], [2.319, 7.828, 21.618], [6.642, 5.56, 18.942], [5.82, 6.357, 23.015], [7.751, 4.886, 16.371], [4.22, 9.536, 17.768], [5.817, 1.104, 23.006], [8.851, 0.226, 18.266], [4.6, 3.01, 17.078], [0.561, -0.189, 23.375], [5.808, 7.143, 19.633], [4.127, 1.94, 11.58], [2.33, 7.437, 19.395], [9.519, 2.829, 17.783], [4.469, 9.032, 15.836], [0.621, 3.344, 19.774], [7.566, 5.061, 23.393], [9.318, 6.359, 23.014], [4.066, 2.251, 23.435], [4.069, 3.695, 21.909], [2.316, -0.144, 21.423], [4.03, 3.259, 19.71], [4.069, 5.061, 23.384], [4.01, 6.152, 19.555], [10.162, 7.391, 14.975], [9.374, 8.243, 17.466], [10.559, 4.731, 15.841], [3.379, 1.086, 14.732], [0.424, 10.075, 16.155], [1.394, 3.23, 10.173], [3.032, 2.642, 15.726], [9.64, 2.45, 14.969], [4.044, 8.656, 19.745], [9.397, 1.688, 19.592], [5.729, 0.149, 14.072], [2.617, 1.677, 12.913], [0.744, 0.77, 19.153], [2.124, 8.601, 14.528], [6.024, 5.537, 14.439], [5.416, 7.159, 15.818], [4.238, 3.839, 14.506], [9.468, 9.239, 15.09], [5.485, 1.929, 18.635]]}, "run_times": ["melt and quench of 2 cells with the learned potential PET-MAD, 64 runs (163 atoms): 2,089 to 5,390 s each on 4 vCPUs (AMD EPYC, Intel Xeon).", "r²SCAN relaxation, 128 runs (163 atoms): 116 to 1,160 s each on 16 vCPUs (AMD EPYC, Intel Xeon).", "HSE06 single point, 4 runs (163 atoms): 442 to 1,558 s each on 16 vCPUs (AMD EPYC, Intel Xeon)."]}